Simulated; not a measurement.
{"formula": "La3Co2Ga3", "space_group": "C2/m", "property": "surface energy and work function", "of": {"face": "(0 0 1)", "termination": "half a plane of Ga, with La at 0.33 Å beneath it as cut"}, "method": {"name": "r²SCAN on a slab", "program": "dft", "known_error": "In our r²SCAN tests, work functions were 0.2 eV too low on average and up to 0.7 (37 faces of 16 crystals), and five elements' mean surface energies within 21% of measurement; compounds' are untested."}, "notes": ["The slab has no spin, so any moment that Co would take up at the face is left out.", "The surface stress is rough: in our test on one face of a metal, it went from 0.8 to 1.9 N/m with the mesh and the thickness.", "The cut leaves half of one plane on each side, and a face that ends in a whole plane can have very different values.", "The cut breaks 22.5 La–Ga (3.32 to 3.40 Å), 11.2 La–La (3.52 to 3.75 Å), 5.6 La–Co (2.74 Å) and 2.8 Ga–Ga (3.31 Å) bonds per nm², for the two new faces together.", "The slab is bare and stoichiometric. A learned potential (PET-OMat) chose its cut and starting positions, from which r²SCAN relaxed it. A reconstruction may have been missed, and no other thickness was tried.", "The remaining notes are on the crystal's structure and ground state.", "r²SCAN puts the magnetic metals Cr, Fe and Co too low in energy beside many of their compounds, so one that has been made can seem unstable, most of all where that element is among its competing phases."], "structure": {"cell": {"a": 16.261, "b": 4.374, "c": 4.996, "beta": 100.14}, "sites": [["La", "2a", 0, 0, 0], ["La", "4i", 0.1623, 0, 0.5678], ["Co", "4i", 0.2098, 0, 0.0677], ["Ga", "2d", 0, 0.5, 0.5], ["Ga", "4i", 0.3521, 0, 0.9514]], "relaxed_in": "r²SCAN", "starting_structure": "a calculated one from the Open Quantum Materials Database", "slab": {"atoms": 48, "thickness_A": 14.8, "surface_cell": {"a": 8.42, "b": 8.75, "gamma": 105.1}}}, "values": {"surface_energy_J_per_m2": 0.91, "work_function_eV": 3.0, "tensile_surface_stress_averaged_over_directions_N_per_m": 1.1, "outer_atoms_move_out_from_slab_middle_A": {"Ga": -0.2}}, "ground_state": {"method": "r²SCAN", "program": "dft", "energy_above_hull_meV_per_atom": 60, "magnetic_order": "none"}, "notes_on_the_results": {"notes": ["Another cut of this face gives 0.95 J/m², as the mean of its two sides."]}, "run_times": {"this_property": ["The learned potential PET-OMat, first guess at the structure, which DFT may not use (8 atoms): 12 s on 4 vCPUs (AMD EPYC).", "The learned potential PET-OMat, screening and relaxations of candidate slabs, 3 runs (at most 112 atoms): from 49 s (1 face) to 4.3 min (15 faces) on 16 vCPUs (AMD EPYC), summing to 6.1 min.", "r²SCAN relaxation in a fixed cell (16 atoms, 72 k-points, cell with vacuum, 6 steps): 2.1 min on 4 vCPUs (AMD EPYC 9R45).", "r²SCAN relaxation in a fixed cell, 4 runs (cell with vacuum): from 70 s (24 atoms, 45 k-points, 7 steps) to 2.1 min (48 atoms, 20 k-points, 6 steps) on 16 vCPUs (AMD EPYC), summing to 6.0 min.", "r²SCAN single point, 2 runs: 1.7 min (8 atoms, 1,287 k-points) and 3.7 min (16 atoms, 143 k-points, cell with vacuum) on 4 vCPUs.", "r²SCAN single point, 8 runs: from 28 s (8 atoms, 1,274 k-points) to 2.6 min (48 atoms, 49 k-points, cell with vacuum) on 16 vCPUs, summing to 9.4 min.", "Together these used 6.3 vCPU-hours.", "These runs were for 5 cuts of its faces together."]}}